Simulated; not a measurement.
{"formula": "Ca3SiO", "space_group": "Imma", "property": "Raman spectrum", "method": {"name": "harmonic modes at Γ, from force constants, Born charges and Raman tensors by perturbation theory in r²SCAN, with Placzek's formula for a powder's areas at 532 nm and 300 K, off resonance", "program": "The DFT code, with our own scripts for the modes, their symmetries and their areas", "known_error": "In our tests on 40 insulators, half of 110 measured Raman lines were met within 1.4%, and nine in ten within 7%."}, "notes": ["Strongest means of largest area. Widths aren't calculated, and a narrow line may stand taller.", "Wavevectors q are in the reciprocal axes of the conventional cell. After ≡ comes the shortest equivalent one.", "The remaining notes are on the crystal's structure and ground state.", "A measured crystal that otherwise matches it is reported with a distortion to a lower symmetry, which the calculated one lacks."], "caution": "Some of these results are doubtful; see the notes after them.", "values": {"lines_allowed_by_symmetry": 12, "strongest_line_cm-1": null, "strongest_line_percent_of_area": null, "strongest_line_efficiency_1e-9_per_cm_per_sr": null, "total_efficiency_1e-9_per_cm_per_sr": null, "lines": [{"frequency_cm-1": 12, "symmetry": "B1g", "area_percent_of_strongest": null, "kinetic_energy_and_motion": "Ca 100%"}, {"frequency_cm-1": 20, "symmetry": "B2g", "area_percent_of_strongest": null, "kinetic_energy_and_motion": "Ca 100%"}, {"frequency_cm-1": 57, "symmetry": "Ag", "area_percent_of_strongest": null, "kinetic_energy_and_motion": "Ca 100%"}, {"frequency_cm-1": 196, "symmetry": "B2g", "area_percent_of_strongest": null, "kinetic_energy_and_motion": "Si 88%"}, {"frequency_cm-1": 198, "symmetry": "B3g", "area_percent_of_strongest": null, "kinetic_energy_and_motion": "Si 93%"}, {"frequency_cm-1": 201, "symmetry": "B3g", "area_percent_of_strongest": null, "kinetic_energy_and_motion": "Ca 100%; stretches Ca–O"}, {"frequency_cm-1": 201, "symmetry": "B1g", "area_percent_of_strongest": null, "kinetic_energy_and_motion": "Ca 100%; stretches Ca–O"}, {"frequency_cm-1": 211, "symmetry": "Ag", "area_percent_of_strongest": null, "kinetic_energy_and_motion": "Si 99%"}, {"frequency_cm-1": 220, "symmetry": "B3g", "area_percent_of_strongest": null, "kinetic_energy_and_motion": "Ca 94%"}, {"frequency_cm-1": 222, "symmetry": "B2g", "area_percent_of_strongest": null, "kinetic_energy_and_motion": "Ca 88%"}, {"frequency_cm-1": 225, "symmetry": "Ag", "area_percent_of_strongest": null, "kinetic_energy_and_motion": "Ca 99%"}, {"frequency_cm-1": 369, "symmetry": "B3g", "area_percent_of_strongest": null, "kinetic_energy_and_motion": "Ca 100%; stretches Ca–O"}], "optical_modes_by_where_symmetry_allows_them": {"Raman": "3Ag + 2B1g + 3B2g + 4B3g", "infrared": "5B1u + 4B2u + 4B3u", "neither Raman nor infrared": "2Au"}, "mean_electronic_permittivity": 14.27}, "structure": {"cell": {"a": 6.636, "b": 9.387, "c": 6.659}, "sites": [["Ca", "4e", 0, 0.25, 0.0361], ["Ca", "8g", 0.25, 0.5184, 0.25], ["Si", "4e", 0, 0.25, 0.501], ["O", "4a", 0, 0, 0]], "relaxed_in": "r²SCAN", "starting_structure": "a calculated one from the Materials Project"}, "ground_state": {"method": "r²SCAN", "program": "dft", "energy_above_hull_meV_per_atom": 0, "magnetic_order": "none"}, "notes_on_the_results": {"notes": ["In r²SCAN the least direct gap is only 0.30 eV, which is too small for us to rely on a response of third order. So the lines' areas are unsettled, and nothing that rests on them counts as a value.", "Its lines under 50 cm⁻¹ aren't counted among the strongest, in the shares or in the efficiencies. They lie close to the laser's own line, and their areas go nearly as the inverse square of an unsure frequency. As calculated, and in percent of the strongest line above 50 cm⁻¹, those areas are 1 at 12 and 2 at 20 cm⁻¹.", "By the unsettled areas, the line of largest area above 50 cm⁻¹, at 57 cm⁻¹ and of symmetry Ag, has an efficiency of 631729 × 10⁻⁹ per cm and steradian, and 99% of the area of all the lines above 50 cm⁻¹. Together, they have 639903 in the same unit.", "With a least direct gap of only 0.30 eV in r²SCAN, the Raman strengths are rough, and in our test a gap of 1.2 eV gave ZnO the wrong strongest line. They grow fast as a gap narrows, so any error in the gap shows in them, and a laser of 2.33 eV that is near the real gap, or above it, gives other strengths, by resonance.", "The lowest frequency is too near zero to tell whether the crystal would distort, since for such a vibration a real one under 20 cm⁻¹ can't be told from an imaginary one.", "Its harmonic spectrum, by frozen waves, has a mode of 15i cm⁻¹ at the zone-boundary point q = (0, 0, 1) ≡ (0, 1, 0), so the crystal may distort at 0 K, and all of this is for the undistorted structure.", "The remaining notes are on the crystal's structure and ground state.", "In r²SCAN, a gap as narrow as this crystal's is often half the real one, or less."]}, "run_times": {"this_property": ["r²SCAN DFPT Γ-point phonons, permittivity and Born charges with their ground state (10 atoms, 192 k-points, 2,592-point k-mesh for the density and further k-points of its own for the field's response): 2.5 min on 16 vCPUs (AMD EPYC).", "r²SCAN DFPT Raman tensors and χ⁽²⁾ with their ground state (10 atoms, 4×4×4 k-mesh, 11×11×11 k-mesh for the density and further k-points of its own for the field's response): 19 min on 16 vCPUs (AMD EPYC).", "Together these used 5.7 vCPU-hours."]}}